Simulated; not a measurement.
{"guest": "Cl", "face": "Al₃Ti(110)", "about": "Cl on the face and between the atoms under it. That bears on whether it gathers at the face of a growing film of Al3Ti, or is buried in it. The face was cut from the crystal with a = 3.83, c = 8.61 Å, with Al outermost.", "coverage": "1 Cl atom in the cell, or 1.4 on each nm²", "method": "Plane-wave PAW DFT in VASP 6.6.1, with its usual datasets at 450 eV. rev-vdW-DF2 made the structures, from the proposals of the learned potential PET-MAD. RPBE, BEEF-vdW and r²SCAN+rVV10 are single points on those, with all lengths scaled to each one's own lattice. The face is an ideal one, in a small cell with no other defect, and energies are electronic unless they say otherwise. The slab is Al42Ti12, 10.8 Å thick with its lowest 18 atoms held, in a cell of 0.70 nm² by 24.3 Å. Its k-mesh is 3×3 for structures and 4×4 shifted for energies, which are extrapolated from a Gaussian smearing of 0.2 eV, and have a dipole correction. The slab's runs have no spin, and each state was tested for a magnet from one start in rev-vdW-DF2. Against rev-vdW-DF2's, lengths are +1.0% in RPBE, +0.1% in BEEF-vdW, -0.4% in r²SCAN+rVV10. A depth is measured from the surface that a ball of radius 4 Å traces as it rolls over the film's nuclei. An atom is on the face where that is negative, shallow down to 2.15 Å, and deep from there to 5 Å.", "search": "PET-MAD relaxed 144 starts of the atom, on the face and under it, and found 3 minima that leave the other atoms on their sites. DFT relaxed the lowest few of each zone, and also started in up to three shallow holes where PET-MAD has no minimum. A zone's state is the lowest that ended there. Any structure in which whole planes of the film had slid was set aside, even if lower, since these values are for the unfaulted film. PET-MAD then tried 96 bands between near minima, and 48 pushes of the atom. A top is the highest saddle that DFT converged on the lowest route that was found between two states, and was followed down on both sides. A route may begin at any site on the face whose depth is less than −0.8 Å, since moves along the face are taken to be easier. A lower state or route may exist, and a hop this near the face needn't have the bulk's barrier. Last, as a test, each buried state with a film atom over 0.6 Å off its clean site was shaken at random, by about 0.08 Å an atom, and relaxed again. One such shake can miss an unstable state.", "known_errors": ["Our check against measurements, mostly quoted ones, had only lone atoms in pure metals, with no halogen and only two on a lattice site. It added the interstitials' zero-point energies. For the deepest H's energy against the enthalpy of solution in the bulk, in 14 cases (H), rev-vdW-DF2 was off by a mean 0.11 eV (24% of their mean size), and by 21% in the changes between them, which met our mark. The first figure is 42% in RPBE, 52% in BEEF-vdW and 23% in r²SCAN+rVV10. For the face's state against the deepest, beside the enthalpy of segregation, in 15 cases (C, S, Si and H), rev-vdW-DF2 was off by a mean 0.29 eV (23% of their mean size), and by 56% in the changes between them, which missed our mark. The first figure is 25% in RPBE, 25% in BEEF-vdW and 30% in r²SCAN+rVV10. Those on a lattice site were off by 0.70 eV (50%) and 0.75 eV (79%), against measurements that we had marked beforehand as weak.", "For the barriers against measured ones, most of which are of diffusion in the bulk and were set beside the inner hop's, in 15 cases (C, H, N and O), rev-vdW-DF2 was off by a mean 0.24 eV (18% of their mean size), and by 34% in the changes between them, which missed our mark. The first figure is 17% in RPBE, 19% in BEEF-vdW and 19% in r²SCAN+rVV10.", "In random samples, the differences between a case's states and tops moved by a mean 0.01 eV (1% of their mean size) and at most 0.10 eV, in 174 cases, with two more k-points each way in rev-vdW-DF2. Lone atoms' formation energies then moved by a mean 0.01 eV (1% of their mean size) and at most 0.14 eV, in 171 cases. The Bader charges' grid wasn't tested.", "Our DFT code, a second code with its own datasets, differed on the energies between states and tops by a mean 0.02 eV (1% of their mean size) and at most 0.14 eV, in 122 cases, and in r²SCAN+rVV10 by a mean 0.02 eV (1% of their mean size) and at most 0.15 eV, in 122 cases. It didn't repeat the formation energies.", "On lattice sites, a larger slab moved those differences in rev-vdW-DF2 by a mean 0.11 eV (13% of their mean size) and at most 0.53 eV, in 18 cases, and the formation energies by a mean 0.09 eV (5% of their mean size) and at most 0.59 eV, in 20 cases.", "Between the atoms, a larger slab moved those differences in rev-vdW-DF2 by a mean 0.08 eV (4% of their mean size) and at most 0.37 eV, in 9 cases, and the formation energies by a mean 0.05 eV (4% of their mean size) and at most 0.20 eV, in 9 cases.", "With three times the starts, on the same potential, 1 of 119 states and 1 of 15 tops were new or over 0.05 eV lower."], "states": {"on the face": {"formation_energy_eV": {"from": "HCl less ½ H2, in the gas", "rev-vdW-DF2": -1.36, "RPBE": -1.05, "BEEF-vdW": -1.31, "r²SCAN+rVV10": -1.39, "range": "0.34 eV, 27% of their mean size", "signs": "agree"}, "in_rev-vdW-DF2": {"depth_Å": -2.17, "height_over_the_clean_face's_outermost_atoms_Å": 1.96, "nearest_neighbours_Å": {"Al": [2.39, 2.39]}, "bader_charge_e": -0.87, "largest_move_of_a_film_atom_Å": 0.08, "strain_energy_of_the_film_without_its_guests_on_the_structures_mesh_eV": 0.06, "wavenumbers_cm-1": "54 84 218", "it_and_its_neighbours_Å": "Cl 0.00 0.00 1.96; Al 1.19 0.76 0.04; Al -1.30 -0.56 0.04"}}, "shallow": "No minimum was found that leaves the other atoms on their sites. DFT's starts there ended 4 with one of the film's atoms moved by over 1.5 Å. The lowest structure at that depth, with one of the film's atoms moved by over 1.5 Å, lies +2.83 eV from the state on the face, in rev-vdW-DF2 on the structures' mesh.", "deep": {"formation_energy_eV": {"from": "HCl less ½ H2, in the gas", "rev-vdW-DF2": 4.0, "RPBE": 4.73, "BEEF-vdW": 4.58, "r²SCAN+rVV10": 4.58, "range": "0.73 eV, 16% of their mean size", "signs": "agree"}, "energy_over_that_on_the_face_eV": {"rev-vdW-DF2": 5.36, "RPBE": 5.77, "BEEF-vdW": 5.89, "r²SCAN+rVV10": 5.97, "range": "0.61 eV, 11% of their mean size", "signs": "agree"}, "in_rev-vdW-DF2": {"depth_Å": 4.59, "height_over_the_clean_face's_outermost_atoms_Å": -5.18, "nearest_neighbours_Å": {"Al": [2.11, 2.37, 2.38], "Ti": [2.28, 2.3]}, "bader_charge_e": -1.43, "largest_move_of_a_film_atom_Å": 0.73, "strain_energy_of_the_film_without_its_guests_on_the_structures_mesh_eV": 2.83, "wavenumbers_cm-1": "209 351 381", "it_and_its_neighbours_Å": "Cl 0.00 0.00 -5.18; Al -0.93 1.89 -5.33; Ti -0.87 -1.48 -3.68; Ti 1.71 -0.07 -6.72; Al 1.85 -0.36 -3.74; Al -0.74 -1.59 -6.78"}}}, "barriers": {"rates": "By transition-state theory for one atom, at kT/h over the highest in free energy of the top and the two states, with no tunnelling or count of equivalent paths. Only that atom vibrates, harmonically and as in rev-vdW-DF2, with modes under 50 cm⁻¹ raised to that. At a top it has the two modes across its own motion.", "°C": [200, 300, 400], "from the face to the deep state": {"route": "PET-MAD's route has 6 saddles, of which DFT tried the highest 4. DFT tried the tops of 3 routes.", "inward": {"barrier_eV": {"rev-vdW-DF2": 5.38, "RPBE": 5.8, "BEEF-vdW": 5.91, "r²SCAN+rVV10": 6.02, "range": "0.64 eV, 11% of their mean size"}, "rev-vdW-DF2_zero_point_change_to_the_top_eV": 0.01, "rev-vdW-DF2_prefactor_at_300_°C_per_s": "5.0e+11", "log10_rate_constant_per_s": {"rev-vdW-DF2": [-45.8, -35.8, -28.7], "RPBE": [-50.1, -39.4, -31.8], "BEEF-vdW": [-51.4, -40.4, -32.6], "r²SCAN+rVV10": [-52.5, -41.3, -33.5], "range": [6.7, 5.5, 4.8]}}, "outward": {"no_single_barrier_or_rate": "In rev-vdW-DF2 on the structures' mesh, the route passes a minimum 1.10 eV under this state, at a depth of 4.0 Å, from which it has to climb 1.05 eV. That minimum would hold the atom, and the top's height wouldn't give the time that this way takes.", "top_over_this_state_eV": {"rev-vdW-DF2": 0.03, "RPBE": 0.02, "BEEF-vdW": 0.02, "r²SCAN+rVV10": 0.05, "range": "0.03 eV, of values near zero"}}, "top_in_rev-vdW-DF2": {"depth_Å": 4.48, "height_over_the_clean_face's_outermost_atoms_Å": -5.05, "nearest_neighbours_Å": {"Al": [2.13, 2.37, 2.4], "Ti": [2.29, 2.38]}, "bader_charge_e": -1.4, "largest_move_of_a_film_atom_Å": 0.7, "strain_energy_of_the_film_without_its_guests_on_the_structures_mesh_eV": 3.04, "wavenumbers_cm-1": "226 327", "it_and_its_neighbours_Å": "Cl 0.00 0.00 -5.05; Al -0.65 1.99 -5.46; Ti -0.68 -1.39 -3.36; Al -0.64 -1.45 -6.81; Ti 1.76 0.07 -6.65; Al 1.99 -0.21 -3.72"}, "minima_on_its_two_sides_in_rev-vdW-DF2": {"outer": {"is": "with one of the film's atoms moved by over 1.5 Å", "depth_Å": 4.0, "eV_against_the_top_on_the_structures_mesh": -1.14}, "inner": {"is": "deep", "depth_Å": 4.58, "eV_against_the_top_on_the_structures_mesh": -0.03}}}}, "doubts": ["Some of these results are doubtful; see the notes after them."], "notes_on_the_results": {"doubts": ["The deep state isn't the lowest that was found. A structure with one of the film's atoms moved by over 1.5 Å lies 2.02 eV lower, in rev-vdW-DF2 on the structures' mesh, and such structures weren't sought for themselves."]}, "run_times": ["rev-vdW-DF2 single points on a crystal at several volumes in VASP (4 atoms): 546 s on 16 vCPUs (AMD EPYC).", "RPBE single points on a crystal at several volumes in VASP (4 atoms): 60 s on 16 vCPUs (AMD EPYC).", "BEEF-vdW single points on a crystal at several volumes in VASP (4 atoms): 553 s on 16 vCPUs (AMD EPYC).", "r²SCAN+rVV10 single points on a crystal at several volumes in VASP (4 atoms): 242 s on 16 vCPUs (AMD EPYC).", "a search with the learned potential PET-MAD, 5 runs (54 to 55 atoms): 29 to 7,279 s each on 16 vCPUs (AMD EPYC, Intel Xeon).", "rev-vdW-DF2 relaxation of a slab in VASP, with the learned potential PET-MAD choosing the steps, 11 runs (54 to 55 atoms): 260 to 2,589 s each on 16 vCPUs (AMD EPYC, Intel Xeon).", "rev-vdW-DF2 single point on a slab in VASP, with Bader's charges by critic2, 4 runs (54 to 55 atoms): 524 to 1,061 s each on 16 vCPUs (AMD EPYC).", "RPBE, BEEF-vdW and r²SCAN+rVV10 single points on a slab in VASP, 4 runs (54 to 55 atoms): 1,977 to 3,880 s each on 16 vCPUs (AMD EPYC).", "rev-vdW-DF2 test for spin in VASP (54 atoms): 953 s on 16 vCPUs (AMD EPYC).", "rev-vdW-DF2 test for spin, force constants of a guest, and single point without it in VASP, 3 runs (55 atoms): 1,930 to 2,799 s each on 16 vCPUs (AMD EPYC).", "rev-vdW-DF2 search for a saddle in VASP, with the learned potential PET-MAD choosing the steps, 6 runs (55 atoms): 1,050 to 1,936 s each on 16 vCPUs (AMD EPYC, Intel Xeon).", "rev-vdW-DF2 relaxations from a saddle's two sides in VASP, with the learned potential PET-MAD choosing the steps (55 atoms): 1,594 s on 16 vCPUs (AMD EPYC).", "rev-vdW-DF2 relaxation of a molecule, and its single points in four functionals, in VASP, 2 runs (2 atoms): 132 to 182 s each on 16 vCPUs (AMD EPYC)."]}